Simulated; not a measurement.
{"formula": "K2Pd2USe4", "space_group": "C2/m", "property": "magnetic ground state among collinear orders", "method": {"name": "r²SCAN+rVV10", "program": "dft", "known_error": "On compounds of Ce, Yb and the actinides in our tests, it told rightly whether a magnet has a net moment or is an antiferromagnet in 29 of 41, and gave moments to 30 of 43 that have no magnetic order. Its competing phases and elements may have used any of our builds. Put on one zero, their energies agreed within 0.13 meV per atom in nine of ten, but about one magnetic run in fifty ended in another state."}, "notes": ["The moments are spins alone, and a site's is that within a sphere whose radius is about 0.4 of its atom's shortest bond.", "A label such as Se1 counts that element's sites, in the structure's order.", "The values with spin–orbit coupling rest on a further run, with no atom moved and the spins started along c. All the others leave it out. A small change in an actinide's spin doesn't show that the coupling matters little.", "A partly filled 5f shell has several states in r²SCAN, and a calculation can end in one that is up to 0.1 eV per atom above the lowest, with another gap and another ranking of the magnetic orders. In our tests, r²SCAN's volumes for metals with moments on uranium ran from 4% too small to 7% too large.", "The moments on uranium are the spins alone, without the orbital moment, which opposes the spin and is usually as large or larger. The real moments on uranium, and their order, may be quite different, and in many such metals they vanish.", "The fillings of the 5f orbitals in these states weren't compared, so some of the difference between them may not be a coupling of the spins.", "DFT can miss strong correlation in the 5f bands of uranium, so the real states at the Fermi level may be quite different.", "r²SCAN+rVV10 can give a metal moments that are too large, or that the real one lacks, and can choose the wrong order."], "caution": "Some of these results are doubtful; see the notes after them.", "structure": {"cell": {"a": 14.83, "b": 4.089, "c": 7.804, "beta": 109.84}, "sites": [["K", "4i", 0.1343, 0, 0.5731], ["Pd", "4i", 0.3137, 0, -0.0051], ["U", "2a", 0, 0, 0], ["Se", "4i", 0.1953, 0, 0.1953], ["Se", "4i", 0.4858, 0, 0.2409]], "relaxed_in": "r²SCAN+rVV10", "starting_structure": "a calculated one from the Alexandria database"}, "values": {"magnetic_order": "antiferromagnetic", "kind_of_order_is_decided_in_this_method": true, "net_moment_μB_per_formula_unit": 0.0, "site_moments_μB": {"U": [1.59, -1.59], "Se1": [0.06, -0.06]}, "with_spin_orbit": {"sizes_of_spin_moments_μB": {"U": 1.4}}, "without_it_on_the_same_k_points": {"sizes_of_spin_moments_μB": {"U": 1.6}}, "list_of_orders": [{"order": "the ground state's order (spins opposed in all of the U–U pairs at 4.06 Å, half at 7.65 Å and all at 7.86 Å)", "energy_meV_per_magnetic_atom": -45}, {"order": "spins opposed in all of the U–U pairs at 4.06 Å, half at 7.65 Å and none at 7.86 Å", "energy_meV_per_magnetic_atom": -9.0}, {"order": "spins opposed in none of the U–U pairs at 4.06 Å, all at 7.65 Å and all at 7.86 Å", "energy_meV_per_magnetic_atom": -7.1}, {"order": "spins opposed in none of the U–U pairs at 4.06 Å, all at 7.65 Å and none at 7.86 Å", "energy_meV_per_magnetic_atom": -6.1}, {"order": "parallel spins", "energy_meV_per_magnetic_atom": 0}]}, "ground_state": {"method": "r²SCAN+rVV10", "program": "dft", "energy_above_hull_meV_per_atom": 38}, "notes_on_the_results": {"notes": ["By their coarse meshes of k-points, the list's energies can be several meV off.", "Spins are opposed in all of the U–U pairs at 4.09 Å. The spins form alternating (1 1 −1) layers, 3.6 Å apart.", "This is the lowest state found from seven collinear starts. The list's distances and energies, per U, are from rougher runs with fewer k-points, on the structure relaxed from parallel spins. With the two compared states relaxed and with the full k-points, this state lies 60 meV per U below parallel spins. The list leaves out further states, from −0.6 up."]}}